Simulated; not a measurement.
{"formula": "SrNiBi3", "space_group": "Pmn2_1", "property": "optical response and colour of a metal", "method": {"name": "r²SCAN+rVV10", "program": "dft", "known_error": "In our tests on 21 metals, its reflectance near 633 nm missed the measured one by 4 percentage points in the median, but by 19 to 28 in copper, TiN and AuAl₂, and in an earlier test by 38 in VN."}, "notes": ["The spectrum is that of independent particles, without local fields or spin–orbit coupling. The free electrons' damping isn't calculated, but taken as 0.1 eV. The transitions between bands are smeared by 0.1 eV, and their lifetimes, which would smooth peaks and dips, are left out.", "A reflectance is a flat surface's at normal incidence, and the colour is that of its mirror reflection in daylight. They and ε are means over polarisations. The film is free-standing and has that mean ε, and the sunlight is AM1.5G. The sphere is far smaller than the wavelength, and a value for a range is a mean over photon energy.", "The lowest plasmon is taken as the first energy at which ε₁ rises through zero with an ε₂ under 2, or under 5 if that zero is sharp. The strongest peak of energy loss can lie far higher. Over 8 eV ε₁ often grazes zero, so the plasmon can be many eV wide, and another zero could have counted. Its energy hasn't been tested against measurement."], "values": {"unscreened_plasma_energy_of_free_electrons_eV": 3.59, "least_unscreened_plasma_energy_over_polarisations_eV": 3.35, "polarisation_of_plasmon_and_onset": "along a", "lowest_plasmon_eV": 12.56, "interband_onset_eV": null, "reflectance_percent": {"450 nm": 55, "550 nm": 56, "633 nm": 59, "650 nm": 59}, "permittivity_at_633_nm": {"ε1": -4.8, "ε2": 21}, "interband_ε2": {"0.5 eV": 77, "0.75 eV": 43, "1 eV": 37, "1.25 eV": 32, "1.5 eV": 24, "2 eV": 20, "3 eV": 13, "5 eV": 6.5}, "plasmonic_quality_−ε1/ε2_at_633_nm": 0.23, "colour_CIELAB": {"L*": 80, "a*": 1, "b*": 1, "C*": 2}, "sunlight_absorbed_by_an_opaque_piece_percent": 39, "daylight_through_a_10_nm_film_percent": 24, "width_of_hyperbolic_range_eV": 0.0, "absorption_of_a_small_sphere_in_water_um2_per_um3": {"400 to 700 nm": 16, "700 to 1350 nm": 5.2}, "mean_interband_ε2_from_800_to_2500_nm": 39}, "structure": {"cell": {"a": 6.941, "b": 6.379, "c": 6.279}, "sites": [["Sr", "2a", 0, 0.1437, 0], ["Ni", "2a", 0, 0.5984, 0.2535], ["Bi", "2a", 0, 0.8857, 0.5398], ["Bi", "4b", 0.2443, 0.3452, 0.453]], "relaxed_in": "r²SCAN+rVV10", "starting_structure": "a calculated one from the Alexandria database"}, "ground_state": {"method": "r²SCAN+rVV10", "program": "dft", "energy_above_hull_meV_per_atom": 79, "magnetic_order": "none"}, "notes_on_the_results": {"notes": ["The free electrons' plasma energy is 3.59 eV (3.8 along a, 3.4 along b and 3.6 along c). The plasmon is given for light polarised along a, where the crystal conducts best. With the transitions between bands, the lowest plasmon lies at 12.56 eV, where that polarisation's ε₁ rises through zero and ε₂, with the free electrons' part, is 0.73.", "For light polarised along a, the ε₂ of the transitions between bands is already over 1 at 0.3 eV, the lowest energy that is looked at, so no onset is given. A clear window, in which it stays under 1 just above the plasmon, is looked for only where the plasmon lies under 5 eV.", "At 633 nm, depending on the polarisation, it reflects 62% along a, 60% along b and 54% along c, a contrast of 9 points by the unrounded values.", "The absorption of a small sphere of it in water has no strong, clear peak between 0.5 and 5 eV, but rises to 82 μm² per μm³ by 5 eV. The sphere's plasmon needs ε₁ near −3.5 and a small ε₂."]}, "run_times": {"this_property": ["r²SCAN+rVV10 single point with independent-particle optics (10 atoms, 240 k-points, 120-point k-mesh for the optics, 170 bands, k·p interpolation between the k-points): 2.7 min on 4 vCPUs (AMD EPYC)."]}}